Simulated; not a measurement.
{"formula": "C8H24Cl2N2Si4", "space_group": "P2_1/c", "property": "relaxed structure and formation energy", "method": {"name": "r²SCAN+rVV10", "program": "dft", "known_error": "On molecular and organic crystals with hydrogen in our tests, none with a Hubbard U, it put 14 formation energies 0.1 eV per atom below their measured enthalpies, and made volumes 5% too small, on average. Its competing phases and elements may have used any of our builds. Put on one zero, their energies agreed within 0.13 meV per atom in nine of ten, but about one magnetic run in fifty ended in another state."}, "notes": ["The hull is built from a list of measured and predicted phases of these elements, in the same method. Most of those were relaxed by a learned potential and then loosely by DFT, which in a few left the potential's cell as it was.", "The formation energy leaves out zero-point energy, which matters with so much hydrogen.", "The cohesive energy is relative to free atoms, and not to free molecules.", "The groups are judged by their atoms' distances, and leave out bonds to metals.", "A label such as H1 counts that element's sites, in the structure's order.", "The formation energy is relative to N₂ molecules, H₂ molecules, diamond Si, graphite and Cl₂ molecules.", "Our list of phases has no other structure of this formula, so none was compared.", "In a crystal of molecules, the gap in r²SCAN+rVV10 was typically 35 to 45% narrower than by G₀W₀ in our tests."], "caution": "Some of these results are doubtful; see the notes after them.", "structure": {"cell": {"a": 6.179, "b": 13.16, "c": 11.463, "beta": 113.13}, "sites": [["N", "4e", 0.1587, 0.0057, 0.1062], ["H", "4e", 0.0169, 0.7464, 0.6204], ["H", "4e", 0.236, 0.2641, 0.5206], ["H", "4e", 0.2063, 0.1576, 0.8897], ["H", "4e", 0.1389, 0.7008, 0.3526], ["H", "4e", 0.3601, 0.1913, 0.2958], ["H", "4e", 0.3344, 0.5962, 0.4061], ["H", "4e", 0.3641, 0.7028, 0.5059], ["H", "4e", 0.3817, 0.1051, 0.5846], ["H", "4e", 0.3735, 0.1117, 0.7363], ["H", "4e", 0.4047, 0.6781, 0.7948], ["H", "4e", 0.3907, 0.6369, 0.2208], ["H", "4e", 0.4261, 0.625, 0.0758], ["Si", "4e", 0.0344, 0.5934, 0.4984], ["Si", "4e", 0.3183, 0.0055, 0.2652], ["C", "4e", 0.1107, 0.1923, 0.9419], ["C", "4e", 0.2375, 0.6535, 0.435], ["C", "4e", 0.4798, 0.1263, 0.3212], ["C", "4e", 0.4913, 0.1084, 0.6859], ["Cl", "4e", 0.0865, 0.5053, 0.8597]], "relaxed_in": "r²SCAN+rVV10", "before_relaxation": {"source": "a measured one from the Crystallography Open Database", "space_group": "P2_1/c", "cell": {"a": 6.54, "b": 13.084, "c": 11.454, "beta": 112.2}, "sites": [["N", "4e", 0.1384, 0.0051, 0.1071], ["H", "4e", 0.0494, 0.7421, 0.6074], ["H", "4e", 0.1324, 0.2492, 0.5327], ["H", "4e", 0.1815, 0.1838, 0.9294], ["H", "4e", 0.21, 0.6695, 0.3535], ["H", "4e", 0.3081, 0.183, 0.2971], ["H", "4e", 0.3489, 0.5691, 0.4151], ["H", "4e", 0.3878, 0.6726, 0.4951], ["H", "4e", 0.3917, 0.0927, 0.6107], ["H", "4e", 0.404, 0.0905, 0.7529], ["H", "4e", 0.4354, 0.6641, 0.7849], ["H", "4e", 0.4778, 0.6497, 0.2292], ["H", "4e", 0.488, 0.6302, 0.0936], ["Si", "4e", 0.0539, 0.5904, 0.4924], ["Si", "4e", 0.3019, 0.0049, 0.2628], ["C", "4e", 0.0671, 0.2055, 0.9599], ["C", "4e", 0.2774, 0.6303, 0.4316], ["C", "4e", 0.4255, 0.1318, 0.3154], ["C", "4e", 0.4903, 0.0976, 0.6996], ["Cl", "4e", 0.1095, 0.5262, 0.8678]]}}, "values": {"formation_energy_eV_per_atom": -0.41, "energy_above_hull_meV_per_atom": 29, "cohesive_energy_eV_per_atom": 4.14, "band_gap_eV": 5.31, "gap_is_direct": true, "least_direct_gap_eV": 5.31, "density_g_per_cm3": 1.28, "volume_Å3_per_atom": 10.72, "magnetic_order": "none", "covalent_groups_of_non_metals_per_formula_unit": {"C8H24Cl2N2Si4": 1}, "dimensions_of_bonding": 0, "is_polar": false, "nearest_neighbours_Å": {"H–C": 1.09, "N–Si": 1.7, "Si–Cl": 2.11}, "neighbours": {"N": "3 Si (1 at 1.70 and 2 at 1.75 Å)", "H1, H2, H3, H4, H5, H6, H7, H8, H9, H10, H11 and H12": "1 C at 1.09 to 1.10 Å", "Si1": "2 N at 1.75 Å and 2 C at 1.86 Å [SiN₂C₂ tetrahedron, angles 89 to 115°]", "Si2": "1 N at 1.70 Å, 2 C at 1.85 Å and 1 Cl at 2.11 Å [SiNC₂Cl tetrahedron, angles 105 to 113°]", "C1, C2, C3 and C4": "3 H at 1.09 to 1.10 Å and 1 Si at 1.85 to 1.86 Å", "Cl": "1 Si at 2.11 Å"}, "shortest_distances_of_other_pairs_Å": {"Si–Si": 2.5}, "lowest_mixture_of_other_formulas": [{"formula": "CH4", "space_group": "I-43m", "share_of_atoms": 0.75, "formation_energy_eV_per_atom": -0.258, "structure_is_from": "the Materials Project"}, {"formula": "SiNCl", "space_group": "Pca2_1", "share_of_atoms": 0.15, "formation_energy_eV_per_atom": -1.423, "structure_is_from": "Alexandria"}, {"formula": "SiC", "space_group": "P6_3mc", "share_of_atoms": 0.1, "formation_energy_eV_per_atom": -0.324, "structure_is_from": "the Materials Project"}], "energy_above_that_mixture_meV_per_atom": 29}, "measured": ["Measured at 173 K: a = 6.540 Å, b = 13.084 Å, c = 11.454 Å and β = 112.20° (Inorganic Chemistry, 2008; COD 4306705). The relaxed volume is 5.5% smaller. In the measured cell, the relaxed fractional coordinates put the farthest atom 0.77 Å from its measured place."], "notes_on_the_results": {"notes": ["DFT reaches this structure both by itself and after a learned potential has taken the relaxation's first steps. No distortion of lower symmetry was looked for, except any that an order of spins or orbitals brings, so the crystal may be unstable against one.", "The crystal's relaxation moved far from the starting structure.", "Its volume ends 6% smaller than in the measured structure from which it began. The calculation leaves out thermal and zero-point expansion.", "Through its 2 N and 2 C, Si1 shares an edge with 1 Si, and corners with 2 Si (Si–N–Si 132 to 133°). Through its 1 N, 2 C and 1 Cl, Si2 shares corners with 2 Si (Si–N–Si 132 to 133°).", "The strongest bonds, judged by their lengths, form separate H₂₄Si₄C₈N₂Cl₂ groups, and the shortest contact between those is H–H at 2.28 Å. Between atoms other than H it is C–Cl at 3.66 Å.", "No moments survive from a start with parallel spins.", "The band gap is direct, at Γ."]}, "run_times": {"relaxation_and_ground_state": ["The learned potential PET-MAD, first guess at the structure, which DFT may not use (80 atoms): 24 s on 4 vCPUs (Intel Xeon).", "r²SCAN+rVV10 single point, 2 runs (80 atoms, 12 k-points, spin-polarised): 9 to 22 s each on 16 vCPUs.", "r²SCAN+rVV10 relaxation, 4 runs (80 atoms): from 14 s (8 k-points, 2 steps) to 33 s (12 k-points, 11 steps) on 16 vCPUs (Intel Xeon), summing to 1.7 min.", "r²SCAN+rVV10 single point with band energies, 2 runs (80 atoms, 12 k-points): 26 s (bands at 5 k-points) and 39 s (bands at 48 k-points) on 16 vCPUs (Intel Xeon).", "Together these used 54 vCPU-minutes."]}}